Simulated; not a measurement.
{"molecule": "Ti(O)H", "what": "How hydridooxotitanium ionises, takes up an electron and breaks into ions, in the gas", "formula": "HOTi", "about": "Each species is calculated as one molecule in vacuum, in its lowest form found. Molecules are chosen to fill series, and some have never been made.", "series": ["The ions of M(O)H, in the gas", "The ions of Ti(O)X, in the gas", "The ions of Ti(O)Hₙ, in the gas", "Ions by the loss of O from M(O)H, in the gas", "Ions by the loss of O from Ti(O)X, in the gas", "Ions by the loss of O from Ti(O)Hₙ, in the gas", "Ions by the loss of H from M(O)H, in the gas", "Ions by the loss of X from Ti(O)X, in the gas"], "method": {"program": "PySCF 2.15.1, with density fitting. Our own code converges most of its orbitals, by direct minimisation, moves the atoms, and does some of its sums in a faster order.", "structures": "Relaxed in ωB97X-D3(BJ) and def2-TZVP (def2-SVP on C and H past 12 atoms), with core potentials beyond Kr, and with diffuse s and p functions for an anion. Differences of its forces gave the harmonic vibrations. Hirshfeld's charges and spins rest on spherical, spin-restricted Hartree–Fock atoms in their ground configurations, with fractional fillings.", "search": "A neutral's shapes, conformers and spins were searched with the learned potential OrbMol-v2, and then with DFT. Each ion was relaxed in its likely spins, first in def2-SVP, from the neutral's structure, from forms that the potential proposed and, with up to 8 atoms, from stretched and bent ones. It's the lowest form that any start reached, even if its bonds changed. Other isomers weren't searched for, and may lie lower.", "energies": "Differences of single points on those structures, with all electrons and scalar relativity (X2C), in x2c-TZVPPall with diffuse s, p and d functions (on H, x2c-TZVPall with a diffuse s). Each electronic state is the lowest found in ωB97X-D3(BJ), and the other methods start from it. Open shells are unrestricted, and so is a singlet where that was found to lower it. The main method is ωB97M-V, whose VV10 term is added after convergence, and B2GP-PLYP is a double hybrid. Each species has the spin that is lowest in ωB97M-V, unless all three other functionals put another lower. PBE0, and r²SCAN more so, tend to spread a hole or an extra electron too widely, which makes such ions too stable. An anion counts only if it holds its electron, in ωB97M-V and at its own structure, since the energy of one that doesn't depends on the basis.", "CCSD(T)": "On BHandHLYP's determinant of the same state, in x2c-QZVPPall with diffuse s to f functions (on H, x2c-TZVPPall with diffuse s and p). The empty orbitals are cut to the natural ones with fillings over about 10⁻⁴, and MP2 adds the rest. The valence is correlated, with the outer core of groups 1 to 12 and the filled d shell of groups 13 and 14. It isn't extrapolated to a complete basis.", "shared_terms": "Every method's value includes the same spin–orbit shift, from two-component X2C with Boettger's screening, in a split-valence basis, with 30% exact and 70% non-collinear Slater exchange, whose spin part is scaled where a transition metal's spin would otherwise change. In tests that scaling itself lowered a state by up to 0.14 eV (2% of an ionisation energy), and which states had it isn't recorded. The shift can also miss much of a degenerate level's lowering, which matters most in small radicals of heavy metals. Adiabatic values and thresholds are for 0 K, with the same unscaled zero-point energies. Vertical ones have none. An affinity is positive where the anion lies below the neutral.", "neutrals_whose_search_was_refined_in_PBE0-D3(BJ)_in_dft": ["TiH"]}, "checks_against_measurements": ["On 24 measured vertical ionisation energies of transition metals' compounds (d⁰ and d¹⁰ halides and oxides, metallocenes and two carbonyls), ωB97M-V is off by a mean of 0.22 eV (2.3%), which passes the limit of 5% that was set beforehand, as do its trends. It had no case like this one, so this counts as unchecked.", "On 23 measured adiabatic ionisation energies of transition metals' compounds (small oxides, carbonyls, Cp compounds and three monofluorides), ωB97M-V is off by a mean of 0.22 eV (2.9%), which passes the limit of 5% that was set beforehand, as do its trends. It had no case like this one, so this counts as unchecked.", "On 36 measured adiabatic electron affinities of transition metals' compounds (mostly oxides and carbonyls, with only two halides), ωB97M-V is off by a mean of 0.20 eV (9.8%), which passes the limit of 12% that was set beforehand, as do its trends. Its mean signed error is -5.6%, and its largest is 0.82 eV. Its differences between related molecules are 32% off, and 71 of the 72 that are clearly not zero have the right sign. The other methods' mean errors are PBE0-D3(BJ) 9.5% on 36, r²SCAN-D4 10.7% on 36, B2GP-PLYP-D3(BJ) 18.5% on 36, CCSD(T) 4.9% on 30.", "On 14 measured vertical detachment energies (two thirds of them of metal halides' closed-shell anions), ωB97M-V is off by a mean of 0.13 eV (2.7%), but that is too few to judge. It gave no value for 1 more. Its mean signed error is -2.0%, and its largest is 0.22 eV. Its differences between related molecules are 17% off, and 5 of the 5 that are clearly not zero have the right sign. The other methods' mean errors are PBE0-D3(BJ) 11.1% on 14, r²SCAN-D4 15.0% on 14, B2GP-PLYP-D3(BJ) 5.4% on 14, CCSD(T) 1.2% on 14.", "On 16 measured thresholds of dissociative ionisation (of halomethanes, three hydrides and three carbonyls), ωB97M-V is off by a mean of 0.25 eV (2.1%), which passes the limit of 3% that was set beforehand, as do its trends. It had no case like this one, so this counts as unchecked.", "Vertical affinities and the other thresholds have no check of their own."], "check_of_the_search": "120 of these molecules, of up to 25 atoms, were drawn at random and calculated again from other starts, with twice the search. Of 63 main-group ones, 59 kept their ionisation energies and adiabatic affinity within 0.05 eV (about 0.5% of an ionisation energy), and in 1 a value changed by over 0.2 eV or only one search found the ion. Of 57 with a transition metal, 54 kept their ionisation energies and adiabatic affinity within 0.05 eV (about 0.5% of an ionisation energy), and in none a value changed by over 0.2 eV or only one search found the ion.", "check_in_a_second_code": "Psi4 1.11 repeated ωB97M-V's single points for 56 small molecules drawn at random, from its own first guess and with no search for the electronic state. Of 99 adiabatic ionisation energies and affinities, 88 agree within 0.02 eV (about 0.2% of an ionisation energy, or 1% of an affinity), and 9 differ by over 0.1 eV. In 8 of those Psi4's total energies are the higher, as they would be if it stopped in a higher state. The median difference is 0.3 meV. ", "doubts": ["Some of these results are doubtful; see the notes after them."], "ionisation": {"vertical_ionisation_energy": {"eV": {"ωB97M-V": 8.22, "PBE0-D3(BJ)": 8.19, "r²SCAN-D4": 7.97, "B2GP-PLYP-D3(BJ)": 7.77, "CCSD(T)": 7.8}, "agreement": "They agree on its sign, and span 0.45 eV (5% of ωB97M-V's).", "of_which_eV": {"spin–orbit": 0.0}}, "adiabatic_ionisation_energy": {"eV": {"ωB97M-V": 7.76, "PBE0-D3(BJ)": 7.73, "r²SCAN-D4": 7.57, "B2GP-PLYP-D3(BJ)": 7.45, "CCSD(T)": 7.48}, "agreement": "They agree on its sign, and span 0.31 eV (4% of ωB97M-V's).", "of_which_eV": {"zero-point": 0.04, "spin–orbit": 0.0}}, "the_ion's_relaxation_from_the_neutral's_structure_in_ωB97M-V_eV": -0.51, "the_orbital_that_is_emptied_in_ωB97M-V": {"percent_on": {"Ti 3d": 94, "beyond the free atoms' filled and partly filled shells": 6}, "rms_radius_Å": 1.0, "without_that_electron_it_is_a": "singlet"}}, "attachment": {"vertical_electron_affinity": {"eV": {"ωB97M-V": 0.97, "PBE0-D3(BJ)": 1.12, "r²SCAN-D4": 1.2, "B2GP-PLYP-D3(BJ)": 0.97, "CCSD(T)": 1.07}, "agreement": "They agree on its sign, and span 0.23 eV (24% of ωB97M-V's).", "of_which_eV": {"spin–orbit": 0.0}}, "adiabatic_electron_affinity": {"eV": {"ωB97M-V": 1.05, "PBE0-D3(BJ)": 1.19, "r²SCAN-D4": 1.29, "B2GP-PLYP-D3(BJ)": 1.07, "CCSD(T)": 1.17}, "agreement": "They agree on its sign, and span 0.24 eV (23% of ωB97M-V's).", "of_which_eV": {"zero-point": 0.02, "spin–orbit": 0.0}}, "anion's_vertical_detachment_energy": {"eV": {"ωB97M-V": 1.1, "PBE0-D3(BJ)": 1.23, "r²SCAN-D4": 1.31, "B2GP-PLYP-D3(BJ)": 1.07, "CCSD(T)": 1.17}, "agreement": "They agree on its sign, and span 0.24 eV (22% of ωB97M-V's).", "of_which_eV": {"spin–orbit": 0.0}}, "the_ion's_relaxation_from_the_neutral's_structure_in_ωB97M-V_eV": -0.06, "the_extra_electron's_orbital_in_the_relaxed_anion_in_ωB97M-V": {"percent_on": {"Ti 4s": 49, "Ti 3d": 16, "H 1s": 5, "beyond the free atoms' filled and partly filled shells": 27}, "rms_radius_Å": 2.3, "without_that_electron_it_is_a": "doublet"}}, "breaking": {"a_threshold_is": "The least energy that an electron has to bring, for two parts at rest in their lowest forms. An ion can appear later than that, since no barrier or rate of breaking is calculated, and attachment happens only at the molecule's resonances, which aren't calculated either. A negative threshold means that the step gives out energy. To break a bond into neutrals or an ion pair, an electron usually has to excite the molecule first, which can take several eV more than the energy given. Only the breaks that are listed were calculated, and another, such as one within a ligand or the loss of H2 or HX, may need less.", "breaks": [{"parts": [{"species": "TiH", "name": "titanium monohydride", "spins": {"TiH": "quartet", "TiH⁺": "triplet", "TiH⁻": "triplet"}, "in_ωB97M-V_eV": {"adiabatic ionisation energy": 6.5, "adiabatic electron affinity": 0.67}}, {"species": "O", "name": "oxygen atom", "spins": {"O": "triplet", "O⁺": "quartet", "O⁻": "doublet"}, "in_ωB97M-V_eV": {"adiabatic ionisation energy": 13.79, "adiabatic electron affinity": 1.47}}], "thresholds": [{"bond dissociation energy at 0 K": "Ti(O)H → TiH + O", "eV": {"ωB97M-V": 6.9, "PBE0-D3(BJ)": 6.75, "r²SCAN-D4": 7.05, "B2GP-PLYP-D3(BJ)": 7.17, "CCSD(T)": 7.26}, "agreement": "They agree on its sign, and span 0.51 eV (7% of ωB97M-V's).", "of_which_eV": {"zero-point": -0.1, "spin–orbit": 0.0}}, {"dissociative ionisation": "e⁻ + Ti(O)H → TiH⁺ + O + 2 e⁻", "eV": {"ωB97M-V": 13.4, "PBE0-D3(BJ)": 13.45, "r²SCAN-D4": 13.89, "B2GP-PLYP-D3(BJ)": 13.7, "CCSD(T)": 13.82}, "agreement": "They agree on its sign, and span 0.49 eV (4% of ωB97M-V's).", "of_which_eV": {"zero-point": -0.08, "spin–orbit": 0.0}, "dissociation_energy_of_Ti(O)H⁺_into_these_in_ωB97M-V_eV": 5.64}, {"dissociative ionisation": "e⁻ + Ti(O)H → TiH + O⁺ + 2 e⁻", "eV": {"ωB97M-V": 20.69, "PBE0-D3(BJ)": 20.58, "r²SCAN-D4": 20.74, "B2GP-PLYP-D3(BJ)": 20.82, "CCSD(T)": 20.76}, "agreement": "They agree on its sign, and span 0.24 eV (1% of ωB97M-V's).", "of_which_eV": {"zero-point": -0.1, "spin–orbit": 0.0}, "dissociation_energy_of_Ti(O)H⁺_into_these_in_ωB97M-V_eV": 12.93}, {"dissociative attachment": "e⁻ + Ti(O)H → TiH⁻ + O", "eV": {"ωB97M-V": 6.23, "PBE0-D3(BJ)": 6.18, "r²SCAN-D4": 6.5, "B2GP-PLYP-D3(BJ)": 6.54, "CCSD(T)": 6.43}, "agreement": "They agree on its sign, and span 0.36 eV (6% of ωB97M-V's).", "of_which_eV": {"zero-point": -0.11, "spin–orbit": 0.0}, "dissociation_energy_of_Ti(O)H⁻_into_these_in_ωB97M-V_eV": 7.27}, {"dissociative attachment": "e⁻ + Ti(O)H → TiH + O⁻", "eV": {"ωB97M-V": 5.43, "PBE0-D3(BJ)": 5.38, "r²SCAN-D4": 5.56, "B2GP-PLYP-D3(BJ)": 5.8, "CCSD(T)": 5.86}, "agreement": "They agree on its sign, and span 0.48 eV (9% of ωB97M-V's).", "of_which_eV": {"zero-point": -0.1, "spin–orbit": 0.0}, "dissociation_energy_of_Ti(O)H⁻_into_these_in_ωB97M-V_eV": 6.48}, {"ion pair": "e⁻ + Ti(O)H → TiH⁺ + O⁻ + e⁻", "eV": {"ωB97M-V": 11.93, "PBE0-D3(BJ)": 12.08, "r²SCAN-D4": 12.4, "B2GP-PLYP-D3(BJ)": 12.32, "CCSD(T)": 12.43}, "agreement": "They agree on its sign, and span 0.50 eV (4% of ωB97M-V's).", "of_which_eV": {"zero-point": -0.08, "spin–orbit": 0.0}}]}, {"parts": [{"species": "TiO", "name": "titanium monoxide", "spins": {"TiO": "triplet", "TiO⁺": "doublet", "TiO⁻": "doublet"}, "in_ωB97M-V_eV": {"adiabatic ionisation energy": 6.77, "adiabatic electron affinity": 1.22}}, {"species": "H", "name": "hydrogen atom", "spins": {"H": "doublet", "H⁺": "singlet", "H⁻": "singlet"}, "in_ωB97M-V_eV": {"adiabatic ionisation energy": 13.45, "adiabatic electron affinity": 0.76}}], "thresholds": [{"bond dissociation energy at 0 K": "Ti(O)H → TiO + H", "eV": {"ωB97M-V": 2.66, "PBE0-D3(BJ)": 2.38, "r²SCAN-D4": 2.38, "B2GP-PLYP-D3(BJ)": 2.42, "CCSD(T)": 2.54}, "agreement": "They agree on its sign, and span 0.28 eV (11% of ωB97M-V's).", "of_which_eV": {"zero-point": -0.12, "spin–orbit": 0.0}}, {"dissociative ionisation": "e⁻ + Ti(O)H → TiO⁺ + H + 2 e⁻", "eV": {"ωB97M-V": 9.44, "PBE0-D3(BJ)": 9.34, "r²SCAN-D4": 9.4, "B2GP-PLYP-D3(BJ)": 9.23, "CCSD(T)": 9.39}, "agreement": "They agree on its sign, and span 0.21 eV (2% of ωB97M-V's).", "of_which_eV": {"zero-point": -0.12, "spin–orbit": 0.0}, "dissociation_energy_of_Ti(O)H⁺_into_these_in_ωB97M-V_eV": 1.68}, {"dissociative ionisation": "e⁻ + Ti(O)H → TiO + H⁺ + 2 e⁻", "eV": {"ωB97M-V": 16.12, "PBE0-D3(BJ)": 16.02, "r²SCAN-D4": 15.98, "B2GP-PLYP-D3(BJ)": 16.0, "CCSD(T)": 16.14}, "agreement": "They agree on its sign, and span 0.16 eV (1% of ωB97M-V's).", "of_which_eV": {"zero-point": -0.12, "spin–orbit": 0.0}, "dissociation_energy_of_Ti(O)H⁺_into_these_in_ωB97M-V_eV": 8.36}, {"dissociative attachment": "e⁻ + Ti(O)H → TiO⁻ + H", "eV": {"ωB97M-V": 1.44, "PBE0-D3(BJ)": 1.34, "r²SCAN-D4": 1.44, "B2GP-PLYP-D3(BJ)": 1.32, "CCSD(T)": 1.22}, "agreement": "They agree on its sign, and span 0.22 eV (15% of ωB97M-V's).", "of_which_eV": {"zero-point": -0.13, "spin–orbit": 0.0}, "dissociation_energy_of_Ti(O)H⁻_into_these_in_ωB97M-V_eV": 2.49}, {"dissociative attachment": "e⁻ + Ti(O)H → TiO + H⁻", "eV": {"ωB97M-V": 1.9, "PBE0-D3(BJ)": 1.8, "r²SCAN-D4": 1.7, "B2GP-PLYP-D3(BJ)": 1.91, "CCSD(T)": 1.82}, "agreement": "They agree on its sign, and span 0.21 eV (11% of ωB97M-V's).", "of_which_eV": {"zero-point": -0.12, "spin–orbit": 0.0}, "dissociation_energy_of_Ti(O)H⁻_into_these_in_ωB97M-V_eV": 2.95}, {"ion pair": "e⁻ + Ti(O)H → TiO⁺ + H⁻ + e⁻", "eV": {"ωB97M-V": 8.67, "PBE0-D3(BJ)": 8.76, "r²SCAN-D4": 8.72, "B2GP-PLYP-D3(BJ)": 8.72, "CCSD(T)": 8.67}, "agreement": "They agree on its sign, and span 0.09 eV (1% of ωB97M-V's).", "of_which_eV": {"zero-point": -0.12, "spin–orbit": 0.0}}]}], "notes": ["In ωB97M-V the lowest dissociative ionisation here is e⁻ + Ti(O)H → TiO⁺ + H + 2 e⁻, at 9.44 eV. It's the lowest in the other methods too.", "In ωB97M-V the lowest dissociative attachment here is e⁻ + Ti(O)H → TiO⁻ + H, at 1.44 eV. It's the lowest in the other methods too."]}, "structures": [{"species": "Ti(O)H", "spin": "doublet", "⟨S²⟩_in_ωB97M-V": 0.76, "starts_relaxed": {"by the learned potential": 8, "by DFT": 5}, "in_ωB97X-D3(BJ)": {"parts": [{"part": "Ti", "count": 1, "Hirshfeld_charge_e": 0.68, "Hirshfeld_spin": 1.04}, {"part": "O", "count": 1, "distances_Å": {"Ti–O": 1.607}, "Hirshfeld_charge_e": -0.46, "Hirshfeld_spin": -0.05}, {"part": "H", "count": 1, "distances_Å": {"Ti–H": 1.805}, "Hirshfeld_charge_e": -0.22, "Hirshfeld_spin": 0.01}], "angles_degrees": {"H–Ti–O": [124]}, "zero_point_energy_eV": 0.188, "harmonic_wavenumbers_cm⁻¹": "399 1078 1563", "atoms_Å": "Ti 0.000 0.000 0.000; O -0.276 -1.578 0.133; H 1.397 0.840 0.776"}}, {"species": "Ti(O)H⁺", "spin": "singlet", "spins_relaxed": ["singlet", "triplet"], "starts_relaxed": {"by the learned potential": 24, "by DFT": 9}, "in_ωB97X-D3(BJ)": {"parts": [{"part": "Ti", "count": 1, "Hirshfeld_charge_e": 1.28}, {"part": "O", "count": 1, "distances_Å": {"Ti–O": 1.54}, "Hirshfeld_charge_e": -0.22}, {"part": "H", "count": 1, "distances_Å": {"Ti–H": 1.649}, "Hirshfeld_charge_e": -0.06}], "angles_degrees": {"H–Ti–O": [100]}, "zero_point_energy_eV": 0.233, "harmonic_wavenumbers_cm⁻¹": "640 1209 1913", "atoms_Å": "Ti 0.000 0.000 0.000; O 0.429 -1.427 0.389; H 1.292 0.848 0.575"}}, {"species": "Ti(O)H⁻", "spin": "triplet", "⟨S²⟩_in_ωB97M-V": 2.01, "spins_relaxed": ["singlet", "triplet"], "electronic_energies_of_other_low_spins_over_this_one_eV": {"singlet": {"ωB97M-V": 0.09, "PBE0-D3(BJ)": 0.11, "r²SCAN-D4": 0.12, "B2GP-PLYP-D3(BJ)": 0.08, "note": "This is a mixture of spins (⟨S²⟩ is 0.86 in ωB97M-V), so the pure singlet's gap may differ much. It's probably about twice as large."}}, "starts_relaxed": {"by the learned potential": 40, "by DFT": 16}, "in_ωB97X-D3(BJ)": {"parts": [{"part": "Ti", "count": 1, "Hirshfeld_charge_e": -0.16, "Hirshfeld_spin": 2.01}, {"part": "O", "count": 1, "distances_Å": {"Ti–O": 1.648}, "Hirshfeld_charge_e": -0.56, "Hirshfeld_spin": -0.04}, {"part": "H", "count": 1, "distances_Å": {"Ti–H": 1.866}, "Hirshfeld_charge_e": -0.28, "Hirshfeld_spin": 0.03}], "angles_degrees": {"H–Ti–O": [120]}, "zero_point_energy_eV": 0.17, "harmonic_wavenumbers_cm⁻¹": "444 974 1327", "atoms_Å": "Ti 0.000 0.000 0.000; O -0.171 -1.623 0.229; H 1.452 0.891 0.762"}}], "notes_on_the_results": {"doubts": ["ωB97M-V is 0.50 eV from CCSD(T) for e⁻ + Ti(O)H → TiH⁺ + O⁻ + e⁻ (and over 0.35 eV for the vertical ionisation energy and 3 more thresholds), so the main value is unsure.", "CCSD(T) is unsure, since its triples move it by 0.85 eV for e⁻ + Ti(O)H → TiH + O⁺ + 2 e⁻ (and over 0.6 eV for 5 more thresholds)."]}, "run_times": ["search over shapes, conformers and spins, with the learned potential OrbMol-v2, 2 runs (2 to 3 atoms): 13 s each on 4 vCPUs (AMD EPYC).", "ωB97X-D3(BJ) relaxations of a neutral species, with its vibrations, and its single points in four functionals and with spin–orbit coupling, and its ions at that structure, its Hartree–Fock orbitals and its dipole in small fields, in PySCF, 5 runs (1 to 3 atoms): 6 to 298 s each on 4 vCPUs (AMD EPYC).", "CCSD(T) in a quadruple-zeta basis, in PySCF, 15 runs (1 to 3 atoms): 4 to 106 s each on 4 vCPUs (AMD EPYC, Intel Xeon).", "search over the ions' shapes, conformers and spins, with the learned potential OrbMol-v2 (3 atoms): 15 s on 4 vCPUs (AMD EPYC).", "ωB97X-D3(BJ) relaxations of a cation, with its vibrations, and its single points in four functionals and with spin–orbit coupling, in PySCF, 5 runs (1 to 3 atoms): 4 to 81 s each on 4 vCPUs (AMD EPYC, Intel Xeon).", "ωB97X-D3(BJ) relaxations of an anion, with its vibrations, and its single points in four functionals and with spin–orbit coupling, in PySCF, 5 runs (1 to 3 atoms): 4 to 177 s each on 4 vCPUs (AMD EPYC, Intel Xeon)."]}